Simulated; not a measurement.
{"formula": "Rb4LiI5", "space_group": "R-3m", "property": "orbital make-up of the electronic states", "method": {"name": "r²SCAN+rVV10, with Löwdin's projections of the states", "program": "our DFT code", "known_error": "In our tests on 61 crystals, our DFT code and VASP agreed within 0.05 eV on a centre and 1 point on a share nine times in ten, but another choice of orbitals often changes a share by 10 to 60% of itself, and typically moves a centre by 0.1 eV, or by 0.3 for an early metal's d and 0.7 for a metal's p."}, "notes": ["Our DFT code projects the states on free atoms' orbitals, made orthogonal by Löwdin's method, and our own script averages over energy, so counts and shares are approximate.", "A shell's centre is the mean energy of the middle 80% of its filled states, over all its element's atoms, and its marks are the means around their 10% and 90% points. Its count includes its share of the bonds, so a formally empty shell has one too.", "Energies are from the valence-band top, and states are counted down to −17 eV. A shell may have gaps between its marks, so its centre is a mean and needn't be a level. Weight in a distant band can pull a mark far out, and the centre too.", "The shares of the highest filled and the lowest empty state are means over any states that are degenerate with them. Those within 0.3 eV can differ, since a flatter band nearby can outweigh that state.", "These states are calculated without spin–orbit coupling, which would split I 5p and Rb 4p.", "The remaining notes are on the crystal's structure and ground state.", "The gap of a halide in r²SCAN+rVV10 is typically 25 to 35% too narrow, by our tests.", "With spin–orbit coupling a gap in r²SCAN+rVV10 is usually too narrow, so it needn't be nearer the real one than the gap without."], "caution": "Some of these results are doubtful; see the notes after them.", "values": {"filled_shells": {"Rb 4p": {"electrons_per_atom": 6.0, "centre_eV": -9.56, "lower_mark_eV": -9.7, "upper_mark_eV": -9.4}, "I 5p": {"electrons_per_atom": 5.7, "centre_eV": -0.69, "lower_mark_eV": -1.4, "upper_mark_eV": -0.2}}, "shares_within_0.3_eV_of_the_valence_band_top_percent": {"I 5p": 98, "the rest": 2}, "shares_within_0.3_eV_of_the_conduction_band_bottom_percent": {"I 5p": 2, "the rest": 98}, "shares_of_the_highest_filled_state_percent": {"I 5p": 97, "the rest": 3}, "shares_of_the_lowest_empty_state_percent": {"the rest": 100}}, "structure": {"cell": {"a": 4.908, "c": 63.019}, "sites": [["Rb", "6c", 0, 0, 0.2022], ["Rb", "6c", 0, 0, 0.3935], ["Li", "3a", 0, 0, 0], ["I", "3b", 0, 0, 0.5], ["I", "6c", 0, 0, 0.0956], ["I", "6c", 0, 0, 0.3089]], "relaxed_in": "r²SCAN+rVV10", "starting_structure": "a calculated one from the Alexandria database"}, "ground_state": {"method": "r²SCAN+rVV10", "program": "our DFT code", "energy_above_hull_meV_per_atom": 42, "magnetic_order": "none"}, "notes_on_the_results": {"notes": ["The highest energy at which Rb 4p holds most of the states is −9.25 eV, and the next band begins 7.45 eV above that.", "The rest of the states lies in shells that aren't named, such as most elements' outer s, or in no orbital, as between the atoms. At the conduction-band bottom it is so large that the named shells are a poor description. Most metals' empty p shells aren't projected on, so their neighbours' counts and shares take in part of that weight."]}, "run_times": {"this_property": ["Our DFT code, r²SCAN+rVV10 single point with density of states (10 atoms, 6×6×6 k-mesh, 13×13×13 k-mesh for the density of states): 25 s on 16 vCPUs (AMD EPYC)."]}}